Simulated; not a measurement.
{"formula": "TaRuGe", "space_group": "Ima2", "property": "relaxed structure and formation energy", "method": {"name": "r²SCAN", "program": "dft", "known_error": "On alloys and other crystals with few anions or none in our tests, it missed measured formation enthalpies by 0.05 eV per atom and volumes by 1.5% on average. Its competing phases and elements may have used any of our builds. Put on one zero, their energies agreed within 0.13 meV per atom in nine of ten, but about one magnetic run in fifty ended in another state."}, "notes": ["A learned potential took the relaxation's first steps, and DFT finished it. No distortion of lower symmetry was looked for, except any that an order of spins or orbitals brings, so the crystal may be unstable against one.", "The values with spin–orbit coupling rest on a further run, with no atom moved. All the others leave it out.", "The hull is built from a list of measured and predicted phases of these elements, in the same method. Most of those were relaxed by a learned potential and then loosely by DFT, which in a few left the potential's cell as it was.", "In our tests the cohesive energies of 22 transition metals missed by 0.4 eV per atom on average, and a compound carries its elements' errors in proportion.", "The states at the Fermi level are averaged over about 0.1 eV.", "A label such as Ta1 counts that element's sites, in the structure's order.", "The formation energy is relative to bcc Ta, hcp Ru and diamond Ge."], "values": {"formation_energy_eV_per_atom": -0.409, "energy_above_hull_meV_per_atom": 37, "cohesive_energy_eV_per_atom": 6.45, "band_gap_eV": 0.0, "states_at_fermi_level_per_eV_per_atom": 0.51, "unenhanced_sommerfeld_coefficient_mJ_per_K2_per_mol_of_atoms": 1.19, "density_g_per_cm3": 12.88, "volume_Å3_per_atom": 15.24, "magnetic_order": "none", "formation_energy_with_spin_orbit_eV_per_atom": -0.409, "band_gap_with_spin_orbit_eV": 0.0, "states_at_fermi_level_with_spin_orbit_per_eV_per_atom": 0.52, "dimensions_of_bonding": 3, "is_polar": true, "nearest_neighbours_Å": {"Ru–Ge": 2.51, "Ta–Ge": 2.67}, "neighbours": {"Ta1": "5 Ge (2 at 2.68, 2 at 2.72 and 1 at 2.77 Å), 6 Ru (2 at 2.80, 2 at 2.90 and 2 at 3.21 Å) and 3 Ta (1 at 3.10, 1 at 3.33 and 1 at 3.44 Å)", "Ta2": "6 Ge at 2.67 to 2.96 Å, 4 Ru (2 at 2.85 and 2 at 3.24 Å) and 4 Ta (1 at 3.10, 2 at 3.30 and 1 at 3.44 Å)", "Ta3": "5 Ge (2 at 2.70, 2 at 2.74 and 1 at 2.95 Å), 6 Ru (2 at 2.73, 2 at 2.82 and 2 at 2.85 Å) and 4 Ta (1 at 3.33, 2 at 3.54 and 1 at 3.56 Å)", "Ru1": "4 Ge (2 at 2.51 and 2 at 2.52 Å), 2 Ru at 2.83 Å and 6 Ta (2 at 2.85, 2 at 2.90 and 2 at 3.24 Å)", "Ru2": "4 Ge (1 at 2.51, 2 at 2.52 and 1 at 2.55 Å), 5 Ta (4 at 2.73 to 2.85 and 1 at 3.21 Å) and 3 Ru (1 at 2.82, 1 at 2.83 and 1 at 3.04 Å)", "Ge1": "6 Ru (4 at 2.52 and 2 at 2.55 Å) and 4 Ta at 2.68 to 2.96 Å", "Ge2": "3 Ru (2 at 2.51 and 1 at 2.52 Å) and 6 Ta at 2.67 to 2.74 Å"}, "shortest_distances_of_other_pairs_Å": {"Ge–Ge": 3.63}, "lowest_mixture_of_other_formulas": [{"formula": "Ta2Ru3Ge2", "space_group": "R3m", "share_of_atoms": 0.694, "formation_energy_eV_per_atom": -0.469, "structure_is_from": "OQMD"}, {"formula": "Ta5Ge3", "space_group": "I4/mcm", "share_of_atoms": 0.216, "formation_energy_eV_per_atom": -0.418, "structure_is_from": "our own calculations"}, {"formula": "Ru2Ge3", "space_group": "Pbcn", "share_of_atoms": 0.09, "formation_energy_eV_per_atom": -0.326, "structure_is_from": "the Materials Project"}], "energy_above_that_mixture_meV_per_atom": 37}, "structure": {"cell": {"a": 7.471, "b": 11.181, "c": 6.567}, "sites": [["Ta", "4b", 0.25, 0.0023, 0], ["Ta", "4b", 0.25, 0.2365, 0.3401], ["Ta", "4b", 0.25, 0.6909, 0.8858], ["Ru", "4a", 0, 0, 0.3384], ["Ru", "8c", 0.0467, 0.6223, 0.2117], ["Ge", "4b", 0.25, 0.0453, 0.5852], ["Ge", "8c", 0.0069, 0.6669, 0.584]], "relaxed_in": "r²SCAN", "before_relaxation": {"source": "a calculated one from the Alexandria database", "space_group": "Ima2", "cell": {"a": 7.506, "b": 11.277, "c": 6.625}, "sites": [["Ta", "4b", 0.25, 0.0025, 0], ["Ta", "4b", 0.25, 0.2353, 0.3423], ["Ta", "4b", 0.25, 0.6903, 0.8854], ["Ru", "4a", 0, 0, 0.3382], ["Ru", "8c", 0.0469, 0.6226, 0.2114], ["Ge", "4b", 0.25, 0.0455, 0.5867], ["Ge", "8c", 0.0068, 0.667, 0.5835]]}}, "notes_on_the_results": {"notes": ["Another structure of this formula, one built by analogy with a form of TaFeGe, in space group Pnma, lies 9 meV per atom above the crystal.", "The relaxed crystal is itself among the listed phases, one built by analogy with a form of TaRuSi.", "No lower state came from starting with parallel or opposed spins."]}, "run_times": {"relaxation_and_ground_state": ["The learned potential PET-MAD, first guess at the structure, which DFT may not use (18 atoms): 17 s on 4 vCPUs (AMD EPYC).", "r²SCAN single point, 2 runs (18 atoms): 26 s (128 k-points, light settings) and 46 s (32 k-points, spin-polarised) on 4 vCPUs (Intel Xeon).", "r²SCAN single point, 10 runs (18 atoms): from 15 s to 41 s (both of those: 128 k-points, spin-polarised, light settings) on 16 vCPUs, summing to 4.5 min.", "r²SCAN relaxation (18 atoms, 144 k-points, 7 steps): 24 s on 16 vCPUs (AMD EPYC).", "r²SCAN single point with band energies (18 atoms, 180 k-points, bands at 141 k-points): 44 s on 16 vCPUs (Intel Xeon).", "r²SCAN single point with density of states (18 atoms, 75 k-points, 600-point k-mesh for the density of states): 24 s on 16 vCPUs (Intel Xeon).", "r²SCAN+SOC single point with density of states (18 atoms, 75 k-points, 600-point k-mesh for the density of states): 95 s on 16 vCPUs (Intel Xeon).", "Together these used 2.1 vCPU-hours."]}}